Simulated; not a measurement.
{"formula": "SrMg11Rh", "space_group": "C2/m", "property": "Bader charges", "method": {"name": "r²SCAN, with Bader's analysis of the density", "program": "our DFT code", "known_error": "In our tests on over 100 crystals, our DFT code's and VASP's mean charges of an element differed by 0.01 e in the median, and by about 0.3 e at most, in perchlorates, where our DFT code's match a calculation with all the electrons."}, "notes": ["A Bader charge is not an oxidation state: in a salt it's usually smaller, and in an alloy it also counts how the atoms share the space.", "Our own script averages the atoms' charges, and gives any maximum of the density on a bond between two like atoms of a non-metal or metalloid to those atoms.", "Electrons between the atoms, as in an electride, count as an atom's unless the density has a maximum there."], "caution": "Some of these results are doubtful; see the notes after them.", "structure": {"cell": {"a": 5.741, "b": 14.321, "c": 7.8, "beta": 110.7}, "sites": [["Sr", "2a", 0, 0, 0], ["Mg", "2c", 0, 0, 0.5], ["Mg", "4e", 0.25, 0.25, 0], ["Mg", "8j", 0.0967, 0.3951, 0.2306], ["Mg", "8j", 0.1983, 0.1684, 0.364], ["Rh", "2d", 0, 0.5, 0.5]], "relaxed_in": "r²SCAN", "starting_structure": "a calculated one from the Alexandria database"}, "values": {"mean_charges_e": {"Sr": 1.27, "Mg": null, "Rh": -6.51}, "mean_basin_volumes_Å3": {"Sr": 22.2, "Mg": 15.6, "Rh": 76.4}, "electrons_outside_the_atoms_per_formula_unit": null}, "ground_state": {"method": "r²SCAN", "program": "our DFT code", "energy_above_hull_meV_per_atom": 42, "magnetic_order": "none"}, "notes_on_the_results": {"notes": ["The density has maxima away from the nuclei, whose 2.91 electrons per formula unit belong to no atom.", "Some are so faint that a small change of the density could remove them. Mg has +0.74 e with them and about +0.48 without, so its charge is not settled.", "The basins leave out 10% of the cell, where the density is under 0.001 electrons per bohr³ or belongs to no atom."]}, "run_times": {"this_property": ["Our DFT code, r²SCAN single point with Bader charges (13 atoms, 375 k-points): 27 s on 16 vCPUs (AMD EPYC)."]}}